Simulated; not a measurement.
{"formula": "Ga5AlSn", "space_group": "P4/mmm", "property": "orbital make-up of the electronic states", "method": {"name": "r²SCAN, with Löwdin's projections of the states", "program": "our DFT code", "known_error": "In our tests on 61 crystals, our DFT code and VASP agreed within 0.05 eV on a centre and 1 point on a share nine times in ten, but another choice of orbitals often changes a share by 10 to 60% of itself, and typically moves a centre by 0.1 eV, or by 0.3 for an early metal's d and 0.7 for a metal's p."}, "notes": ["Our DFT code projects the states on free atoms' orbitals, made orthogonal by Löwdin's method, and our own script averages over energy, so counts and shares are approximate.", "A shell's centre is the mean energy of the middle 80% of its filled states, over all its element's atoms, and its marks are the means around their 10% and 90% points. Its count includes its share of the bonds, so a formally empty shell has one too.", "Energies are from the Fermi level, and states are counted down to −17 eV. A shell may have gaps between its marks, so its centre is a mean and needn't be a level. Weight in a distant band can pull a mark far out, and the centre too.", "Densities of states are of both spins, and are converged to about 5%, except beside narrow peaks and in dips. Those at the Fermi level are averaged over about 0.1 eV, so beside a steep edge they take in its tail.", "The rest of the states lies in shells that aren't named, such as most elements' outer s, or in no orbital, as between the atoms.", "These states are calculated without spin–orbit coupling, which would split Sn 5p.", "The remaining notes are on the crystal's structure and ground state.", "r²SCAN puts grey tin, the reference for Sn, about 0.1 eV per atom too far below white tin, the metal (against the real difference in Mehl et al., arXiv:2010.07168). So a metal's formation energy can be about 0.1 eV too high for each Sn atom, as our fit to measured intermetallics also finds, with a wide scatter. That changes its energy above the hull only where elemental Sn is a competing phase."], "values": {"filled_shells": {"Ga 4s": {"electrons_per_atom": 1.2, "centre_eV": -5.45, "lower_mark_eV": -10.2, "upper_mark_eV": -1.1}, "Ga 4p": {"electrons_per_atom": 1.9, "centre_eV": -4.34, "lower_mark_eV": -9.4, "upper_mark_eV": -0.8}, "Al 3p": {"electrons_per_atom": 1.8, "centre_eV": -5.0, "lower_mark_eV": -10.0, "upper_mark_eV": -0.9}, "Sn 5s": {"electrons_per_atom": 1.4, "centre_eV": -6.69, "lower_mark_eV": -10.2, "upper_mark_eV": -1.7}, "Sn 5p": {"electrons_per_atom": 2.3, "centre_eV": -3.37, "lower_mark_eV": -7.9, "upper_mark_eV": -0.6}}, "states_at_the_fermi_level_per_eV_per_atom": 0.38, "mean_states_per_eV_per_atom_in_ranges_from_the_fermi_level": {"−1.5 to 0 eV": 0.37, "−0.3 to 0 eV": 0.36, "0 to 0.3 eV": 0.36, "0 to 1.5 eV": 0.4}, "shares_at_the_fermi_level_percent": {"Ga 4p": 46, "Ga 4s": 22, "Sn 5p": 14, "Al 3p": 8, "Sn 5s": 3, "the rest": 7}, "states_at_the_fermi_level_per_eV_per_atom_of_its_element": {"Ga 4s": 0.12, "Ga 4p": 0.24, "Al 3p": 0.21, "Sn 5s": 0.072, "Sn 5p": 0.38}}, "structure": {"cell": {"a": 4.135, "c": 8.115}, "sites": [["Ga", "1a", 0, 0, 0], ["Ga", "4i", 0, 0.5, 0.2415], ["Al", "1c", 0.5, 0.5, 0], ["Sn", "1b", 0, 0, 0.5]], "relaxed_in": "r²SCAN", "starting_structure": "a calculated one from the Alexandria database"}, "ground_state": {"method": "r²SCAN", "program": "our DFT code", "energy_above_hull_meV_per_atom": 136, "magnetic_order": "none"}, "notes_on_the_results": {"notes": ["Within 1.5 eV of the Fermi level the density of states, per eV and atom and averaged over about 0.1 eV, is highest (0.43) at +0.90 eV. Within 1.5 eV of the Fermi level it is lowest (0.33) at −1.45 eV."]}, "run_times": {"this_property": ["Our DFT code, r²SCAN single point with density of states (7 atoms, 405 k-points, 2,048-point k-mesh for the density of states): 59 s on 4 vCPUs (Intel Xeon)."]}}